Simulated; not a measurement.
{"formula": "TiPtGe", "space_group": "F-43m", "property": "barrier to an atom's migration", "of": {"atom": "Ge", "mechanism": "vacancy", "path": "the easiest"}, "method": {"name": "HSE06 in a supercell, on paths from nudged elastic bands in the learned potential PET-MAD", "program": "The DFT code, with UPET 0.3.1 and ASE 3.30 for the paths", "known_error": "In our tests on 21 barriers of charged defects in insulators, nearly all of them vacancies, HSE06 missed the measured one by 0.16 eV on average and was too low in 17, where r²SCAN missed by 0.13 eV; none of those defects was neutral; the highest of those barriers is about 2.7 eV."}, "notes": ["The barrier is the least energy, above the lowest form of one isolated vacancy, at which the hops that were found join into an endless path. The energy to make the vacancy, its binding to other defects, and zero-point motion are left out.", "The potential's own figures and the size corrections come from structures that the learned potential PET-MAD relaxed and DFT didn't. The potential was trained on r²SCAN.", "Each energy has its own size correction, for the strain between the defect and its periodic copies, which the potential finds in a cell of 192 atoms.", "HSE06 samples the supercell's whole zone with one special k-point.", "The search follows a limited number of forms and hops, and can miss a lower path.", "Fixed settings of the search for hops, unless a run says otherwise: BFGS relaxes the defect's forms to 0.015 eV/Å or for 150 steps, whichever comes first. Each hop is first relaxed halfway along, in up to 5 of the roomiest ways past the atoms in between. Only hops that may bear on a barrier, and a few more, get a band, by one of those ways. Another way gets one only if its middle lies below that band's top, so a lower way can be missed. A band starts with 5 to 9 images between its ends, and has springs of 1 eV/Å² and the improved tangent. FIRE moves it to 0.3 eV/Å or for 25 steps, and then, with its top image climbing and looser limits for the others, to 0.04 eV/Å or for 80 steps. A band that passes a resting place is split there. A top image that hasn't settled is then moved on its own, by BFGS. A hop is given up if its ends relax to other places, if over 0.12 eV/Å is left on its top image, or if an atom jumps over 2.2 Å between images. In a larger cell BFGS relaxes each form and saddle to 0.01 eV/Å or for 110 steps, with a saddle kept from moving along its unstable mode, or along its band if none is found. It counts as lost there if its fastest atom's distance to one of its 4 nearest neighbours changes by over 0.3 Å. Any band still running 120 minutes into the search is stopped, and so is any relaxation at 180 minutes.", "Fixed settings of the denser bands in PET-MAD: up to 12 hops that still have no saddle, and may decide the easiest path or the barrier that was asked for, get such bands from two starts, and keep the lower. Those have 7 to 35 images between their ends, whatever number the run has set, and springs of 5 eV/Å². FIRE moves them whole for up to 250 steps, and only then do their top images climb, by BFGS. They are given up 220 minutes into the search, and in this potential the search's other two limits on time are 180 minutes longer than usual.", "Fixed settings of DFT's correction of a hop: it takes up to 10 quasi-Newton steps, which start from the potential's force constants and move no atom over 0.2 Å. They end once the next is predicted to change the energy by under 0.02 eV, or 0.06 after the last that is allowed, and that change is added. A saddle whose first forces reach 0.15 eV/Å (rms) is also tested by a step off it, if any step is left. HSE06 takes its own such steps after the semilocal functional's, from that one's geometry and force constants wherever it has settled the cell.", "The values leave out spin–orbit coupling.", "The remaining notes are on the crystal's structure and ground state.", "In an intermetallic compound, boride, carbide or silicide of a transition metal, the gap in r²SCAN can be too wide as well as too narrow.", "With spin–orbit coupling a gap in r²SCAN is usually too narrow, so it needn't be nearer the real one than the gap without."], "caution": "Some of these results are doubtful; see the notes after them.", "values": {"barrier_by_its_own_sites_alone_eV": 3.48, "path_crosses_the_crystal": "in all three directions", "hops_calculated_in_DFT": [{"between": "two Ge sites", "length_Å": 4.21, "direction": "along ⟨110⟩", "saddle_above_the_lowest_form_eV": 3.48}], "neighbours_of_the_moving_atom": {"at_the_limiting_saddle": "1 Pt at 2.49 Å and 4 Ti at 2.51 to 2.92 Å", "nearest_other_atom_there": "Ge at 2.90 Å", "nearest_Pt_there_had_they_not_moved": "2.48 Å", "nearest_Pt_when_it_is_on_its_lattice_site": "4 at 2.58 Å"}, "size_correction_in_the_barrier_eV": -0.05, "by_the_learned_potential_alone": {"barrier_by_its_own_sites_alone_eV": 3.17, "energies_along_the_limiting_hop_without_size_correction_eV": [0.0, 0.66, 1.81, 2.63, 3.11, 3.22, 3.16, 2.71, 1.88, 0.69, 0.0], "limiting_hop_bows_by_Å": 1.0}}, "structure": {"cell": {"a": 5.948}, "sites": [["Ti", "4a", 0, 0, 0], ["Pt", "4c", 0.25, 0.25, 0.25], ["Ge", "4b", 0.5, 0.5, 0.5]], "relaxed_in": "r²SCAN", "starting_structure": "a calculated one from the Materials Project"}, "ground_state": {"method": "r²SCAN", "program": "dft", "energy_above_hull_meV_per_atom": 0, "magnetic_order": "none"}, "notes_on_the_results": {"notes": ["Only hops between Ge's own sites were tried, and the limiting one is 4.21 Å long, while Ti has like sites 2.97 Å from them. A path by way of those is probably lower, so this needn't be Ge's real barrier. In three zinc-blende alloys, an ion's barrier by such long hops was 1.7 to 2.3 times that by short ones, at a composition where it had most of the sites.", "The supercell has 48 atoms and repeats every 10.3 Å, with the crystal's lattice held. The supercell is neutral, but its vacancy may pass charge to the crystal's bands, and a real one may be charged. The lattice is r²SCAN's, and HSE06's own could give another barrier.", "For comparison, r²SCAN by the DFT code puts the limiting saddle 3.32 eV above the same form of the vacancy, with the same correction for the cell's size, where HSE06 has 3.48.", "The supercell's net moment is 2.0 μB with the vacancy at rest, and 2.0 at the saddle. Each was started from one pattern of spins, and other states of the spins or orbitals, which weren't searched, could shift the barrier.", "On the vacancy and the saddle as r²SCAN had relaxed them, HSE06 found forces of 0.04 and 0.05 eV/Å (rms), for which the change from relaxing, under 0.02 eV, was only estimated.", "Of 2 candidate hops, the potential has a finished band for each. With no correction for the cell's size, it has the limiting hop's top at 3.22 eV. The lowest hop that this calculation left to the potential is one of 5.95 Å along ⟨100⟩, with its top at 4.82 eV.", "For such a defect a potential can be much farther from DFT than for a simple ion in a salt. The potential's own barrier is rough, as any over 3 eV is, since a potential learns few cells that are so squeezed.", "In the supercell the potential has 3.22 eV for the saddle that limits its own easiest path, and on the same structures, with no atom moved, a second potential, PET-OMat, has 2.98 eV."]}, "run_times": {"this_property": ["HSE06 single point, 3 runs: from 6 s (3 atoms, 5×5×5 k-mesh) to 99 s (47 atoms, 1 k-point, spin-polarised) on 16 vCPUs (AMD EPYC), summing to 3.4 min.", "The learned potential PET-MAD, relaxations and nudged elastic bands for a vacancy's hops, then single points of the smaller cell in PET-OMat (47 atoms, at least 2 paths, minima and saddles relaxed again with 191 atoms): 2.6 min on 16 vCPUs (AMD EPYC).", "The learned potential PET-MAD, finite-difference Hessian to precondition DFT's steps, 2 runs (47 atoms): 30 to 34 s each on 4 vCPUs (AMD EPYC).", "r²SCAN single point, 5 runs (47 atoms, 1 k-point, spin-polarised): 44 to 83 s each on 4 vCPUs (AMD EPYC), summing to 4.6 min.", "Together these used 2.0 vCPU-hours."]}}